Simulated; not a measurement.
{"series": "Ions by the loss of NiPr2 from As(NiPr2)X2, in the gas", "what_changes": "the ligand X", "about": "These values are gathered from the members' own records, and the series may have further members that aren't given here. A pair of members is compared in the methods that have both. The methods disagree on it if two put it in opposite orders, each by more than any stated margin, and it's otherwise too close to tell if one is within that margin. Signs are counted likewise. A percentage is null where the mean size is within the margin. Agreement between methods doesn't show that they're right.", "quantities": [{"quantity": "the threshold at 0 K of dissociative attachment, with the electron on what is lost, in eV", "methods_and_checks": ["A threshold is the least energy that an electron has to bring for the parts at rest, with no barrier or resonance calculated, and a negative one means that the step gives out energy. Single points in PySCF, in a triple-zeta basis with diffuse functions (quadruple zeta for CCSD(T)), on ωB97X-D3(BJ) structures, with a shared spin–orbit shift and, unless the value is vertical, zero-point energy. A member may never have been made. Each ion has the lowest form that any start reached. Other isomers weren't searched for, and may lie lower. Thresholds of attachment aren't checked against measurements."], "members": [{"member": "e⁻ + AsH2(NiPr2) → AsH2 + NiPr2⁻ (X = H)", "ωB97M-V": 1.42, "PBE0-D3(BJ)": 1.45, "r²SCAN-D4": 1.25, "B2GP-PLYP-D3(BJ)": 1.45, "CCSD(T)": 1.36}, {"member": "e⁻ + AsMe2(NiPr2) → AsMe2 + NiPr2⁻ (X = Me)", "ωB97M-V": 1.62, "PBE0-D3(BJ)": 1.61, "r²SCAN-D4": 1.41, "B2GP-PLYP-D3(BJ)": 1.64}, {"member": "e⁻ + AsCl2(NiPr2) → AsCl2 + NiPr2⁻ (X = Cl)", "ωB97M-V": 1.8, "PBE0-D3(BJ)": 1.81, "r²SCAN-D4": 1.63, "B2GP-PLYP-D3(BJ)": 1.87}], "agreement": {"margin": 0.05, "all methods": {"on_each_member's_sign": {"agree": 3, "disagree": 0}, "on_each_pair's_order": {"agree": 3, "disagree": 0}}, "PBE0-D3(BJ) against ωB97M-V": {"on_each_member's_sign": {"agree": 3, "disagree": 0}, "on_each_pair's_order": {"agree": 3, "disagree": 0}, "mean_difference": 0.01, "mean_absolute_difference_as_percent_of_the_mean_size": 1.0, "mean_absolute_difference_in_changes_between_members_as_percent_of_their_mean_size": 10.5}, "r²SCAN-D4 against ωB97M-V": {"on_each_member's_sign": {"agree": 3, "disagree": 0}, "on_each_pair's_order": {"agree": 3, "disagree": 0}, "mean_difference": -0.183, "mean_absolute_difference_as_percent_of_the_mean_size": 11.4, "mean_absolute_difference_in_changes_between_members_as_percent_of_their_mean_size": 10.5}, "B2GP-PLYP-D3(BJ) against ωB97M-V": {"on_each_member's_sign": {"agree": 3, "disagree": 0}, "on_each_pair's_order": {"agree": 3, "disagree": 0}, "mean_difference": 0.04, "mean_absolute_difference_as_percent_of_the_mean_size": 2.5, "mean_absolute_difference_in_changes_between_members_as_percent_of_their_mean_size": 13.2}}}, {"quantity": "the threshold at 0 K of dissociative ionisation, in eV", "methods_and_checks": ["A threshold is the least energy that an electron has to bring for the parts at rest, with no barrier or resonance calculated, and a negative one means that the step gives out energy. Single points in PySCF, in a triple-zeta basis with diffuse functions (quadruple zeta for CCSD(T)), on ωB97X-D3(BJ) structures, with a shared spin–orbit shift and, unless the value is vertical, zero-point energy. A member may never have been made. Each ion has the lowest form that any start reached. Other isomers weren't searched for, and may lie lower. The check that follows covers only the members that are marked as within it. On 16 measured thresholds of dissociative ionisation (of halomethanes, three hydrides and three carbonyls), ωB97M-V is off by a mean of 0.25 eV (2.1%), which passes the limit of 3% that was set beforehand, as do its trends."], "members": [{"member": "e⁻ + AsH2(NiPr2) → AsH2⁺ + NiPr2 + 2 e⁻ (X = H)", "ωB97M-V": 11.47, "PBE0-D3(BJ)": 11.57, "r²SCAN-D4": 11.57, "B2GP-PLYP-D3(BJ)": 11.54, "CCSD(T)": 11.53}, {"member": "e⁻ + AsMe2(NiPr2) → AsMe2⁺ + NiPr2 + 2 e⁻ (X = Me)", "ωB97M-V": 10.13, "PBE0-D3(BJ)": 10.1, "r²SCAN-D4": 10.01, "B2GP-PLYP-D3(BJ)": 10.21}, {"member": "e⁻ + AsCl2(NiPr2) → AsCl2⁺ + NiPr2 + 2 e⁻ (X = Cl)", "ωB97M-V": 11.15, "PBE0-D3(BJ)": 11.11, "r²SCAN-D4": 10.95, "B2GP-PLYP-D3(BJ)": 11.21}], "agreement": {"margin": 0.05, "all methods": {"on_each_member's_sign": {"agree": 3, "disagree": 0}, "on_each_pair's_order": {"agree": 3, "disagree": 0}}, "PBE0-D3(BJ) against ωB97M-V": {"on_each_member's_sign": {"agree": 3, "disagree": 0}, "on_each_pair's_order": {"agree": 3, "disagree": 0}, "mean_difference": 0.01, "mean_absolute_difference_as_percent_of_the_mean_size": 0.5, "mean_absolute_difference_in_changes_between_members_as_percent_of_their_mean_size": 10.4}, "r²SCAN-D4 against ωB97M-V": {"on_each_member's_sign": {"agree": 3, "disagree": 0}, "on_each_pair's_order": {"agree": 3, "disagree": 0}, "mean_difference": -0.0733, "mean_absolute_difference_as_percent_of_the_mean_size": 1.3, "mean_absolute_difference_in_changes_between_members_as_percent_of_their_mean_size": 22.4}, "B2GP-PLYP-D3(BJ) against ωB97M-V": {"on_each_member's_sign": {"agree": 3, "disagree": 0}, "on_each_pair's_order": {"agree": 3, "disagree": 0}, "mean_difference": 0.07, "mean_absolute_difference_as_percent_of_the_mean_size": 0.6, "mean_absolute_difference_in_changes_between_members_as_percent_of_their_mean_size": 1.5}}}, {"quantity": "the threshold at 0 K of dissociative attachment, with the electron on what remains, in eV", "methods_and_checks": ["A threshold is the least energy that an electron has to bring for the parts at rest, with no barrier or resonance calculated, and a negative one means that the step gives out energy. Single points in PySCF, in a triple-zeta basis with diffuse functions (quadruple zeta for CCSD(T)), on ωB97X-D3(BJ) structures, with a shared spin–orbit shift and, unless the value is vertical, zero-point energy. A member may never have been made. Each ion has the lowest form that any start reached. Other isomers weren't searched for, and may lie lower. Thresholds of attachment aren't checked against measurements."], "members": [{"member": "e⁻ + AsH2(NiPr2) → AsH2⁻ + NiPr2 (X = H)", "ωB97M-V": 0.97, "PBE0-D3(BJ)": 0.92, "r²SCAN-D4": 0.74, "B2GP-PLYP-D3(BJ)": 1.06, "CCSD(T)": 0.96}, {"member": "e⁻ + AsMe2(NiPr2) → AsMe2⁻ + NiPr2 (X = Me)", "ωB97M-V": 1.72, "PBE0-D3(BJ)": 1.67, "r²SCAN-D4": 1.49, "B2GP-PLYP-D3(BJ)": 1.78}, {"member": "e⁻ + AsCl2(NiPr2) → AsCl2⁻ + NiPr2 (X = Cl)", "note": "The methods disagree on the spin of AsCl2⁻: the triplet is lower in r²SCAN-D4, by up to 0.04 eV. The relaxed AsCl2⁻ is taken as the singlet in every method.", "ωB97M-V": 0.78, "PBE0-D3(BJ)": 0.78, "r²SCAN-D4": 0.68, "B2GP-PLYP-D3(BJ)": 0.9}], "agreement": {"margin": 0.05, "all methods": {"on_each_member's_sign": {"agree": 3, "disagree": 0}, "on_each_pair's_order": {"agree": 3, "disagree": 0}}, "PBE0-D3(BJ) against ωB97M-V": {"on_each_member's_sign": {"agree": 3, "disagree": 0}, "on_each_pair's_order": {"agree": 3, "disagree": 0}, "mean_difference": -0.0333, "mean_absolute_difference_as_percent_of_the_mean_size": 2.9, "mean_absolute_difference_in_changes_between_members_as_percent_of_their_mean_size": 5.3}, "r²SCAN-D4 against ωB97M-V": {"on_each_member's_sign": {"agree": 3, "disagree": 0}, "on_each_pair's_order": {"agree": 3, "disagree": 0}, "mean_difference": -0.187, "mean_absolute_difference_as_percent_of_the_mean_size": 16.1, "mean_absolute_difference_in_changes_between_members_as_percent_of_their_mean_size": 13.8}, "B2GP-PLYP-D3(BJ) against ωB97M-V": {"on_each_member's_sign": {"agree": 3, "disagree": 0}, "on_each_pair's_order": {"agree": 3, "disagree": 0}, "mean_difference": 0.09, "mean_absolute_difference_as_percent_of_the_mean_size": 7.8, "mean_absolute_difference_in_changes_between_members_as_percent_of_their_mean_size": 6.4}}}]}